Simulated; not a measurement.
{"series": "Decomposition of Rh(CO)2(L) in the gas", "what_changes": "the ligand L", "about": "These values are gathered from the members' own records, and the series may have further members that aren't given here. A pair of members is compared in the methods that have both. The methods disagree on it if two put it in opposite orders, each by more than any stated margin, and it's otherwise too close to tell if one is within that margin. Signs are counted likewise. A percentage is null where the mean size is within the margin. Agreement between methods doesn't show that they're right.", "quantities": [{"quantity": "log10 of the forward rate per second of the first step of decomposition, or of a ceiling on it, at 300 °C", "methods_and_checks": ["Single points in Gaussian bases in the DFT code, on PBE0-D3(BJ) structures, for the single steps that a search with the learned potential OrbMol-v2 found likeliest. Saddles have transition-state theory's rates, and bonds that break without one a ceiling, from rejoining at every collision. The rates are for 10 Pa of the vapour in 100 Pa of N2, and are forward ones alone, so less is lost where the products rejoin. Surfaces, chains and routes of several steps aren't counted, and can be far faster. Against 5 measured rates of silanes' and aluminium alkyls' eliminations at high pressure, the rates were off by a mean factor of 18.1 in ωB97M-V, 19.8 in PBE0-D3(BJ) and 86.0 in r²SCAN-D4. As free-energy barriers, in ωB97M-V, 8 differences between them of over 0.2 eV (0.68 on average) were 29% off, and 100% had the right sign. So ωB97M-V missed our pass mark (tenfold, with differences under 50% off and 85% right in sign). No transition metal's rate was checked, nor the slowing at low pressure."], "members": [{"member": "Rh(CH2CHCH2)(CO)2", "note": "In ωB97M-V at 300 °C the fastest is Rh(CH2CHCH2)(CO)2 → Rh(CH2CHCH2)(CO) + CO, which has only a ceiling. It's for single molecules, with no oligomer counted. Its own record has doubts.", "ωB97M-V": 1.8, "PBE0-D3(BJ)": 0.0, "r²SCAN-D4": -1.3, "ωB97M(2)": 0.4, "CCSD(T)": 1.2}, {"member": "Rh(EtCp)(CO)2", "note": "In ωB97M-V at 300 °C the fastest is Rh(EtCp)(CO)2 → Rh(EtCp)(CO) + CO, which has only a ceiling. It's for single molecules, with no oligomer counted. Its own record has doubts.", "ωB97M-V": -0.7, "PBE0-D3(BJ)": -3.3, "r²SCAN-D4": -4.5, "ωB97M(2)": -2.9, "CCSD(T)": -2.1}, {"member": "Rh(Me-amd)(CO)2", "note": "In ωB97M-V at 300 °C the fastest is Rh(Me-amd)(CO)2 → Rh(Me-amd)(CO) + CO, which has only a ceiling. It's for single molecules, with no oligomer counted. Its own record has doubts.", "ωB97M-V": 0.4, "PBE0-D3(BJ)": -2.1, "r²SCAN-D4": -3.7, "ωB97M(2)": -1.8, "CCSD(T)": -1.1}, {"member": "Rh(hfac)(CO)2", "note": "In ωB97M-V at 300 °C the fastest is Rh(hfac)(CO)2 → Rh(hfac)(CO) + CO, which has only a ceiling. It's for single molecules, with no oligomer counted.", "ωB97M-V": 0.2, "PBE0-D3(BJ)": -2.2, "r²SCAN-D4": -3.6, "ωB97M(2)": -2.1, "CCSD(T)": -1.6}, {"member": "RhCl(CO)2", "note": "In ωB97M-V at 300 °C the fastest is Rh2Cl2(CO)4 → Rh2Cl2(CO)3 + CO, which has only a ceiling. Each channel is weighted by the share of the formula units that are in its reactant. Its own record has doubts.", "ωB97M-V": 0.6, "PBE0-D3(BJ)": -2.0, "r²SCAN-D4": -3.8, "ωB97M(2)": -1.8}, {"member": "RhCp(CO)2", "note": "In ωB97M-V at 300 °C the fastest is RhCp(CO)2 → RhCp(CO) + CO, which has only a ceiling. It's for single molecules, with no oligomer counted. Its own record has doubts.", "ωB97M-V": -1.1, "PBE0-D3(BJ)": -3.7, "r²SCAN-D4": -5.0, "ωB97M(2)": -3.4, "CCSD(T)": -2.6}], "agreement": {"margin": 0.5, "all methods": {"on_each_member's_sign": {"agree": 2, "disagree": 2, "too_close_to_tell": 2}, "on_each_pair's_order": {"agree": 10, "disagree": 0, "too_close_to_tell": 5}}, "PBE0-D3(BJ) against ωB97M-V": {"on_each_member's_sign": {"agree": 2, "disagree": 1, "too_close_to_tell": 3}, "on_each_pair's_order": {"agree": 11, "disagree": 0, "too_close_to_tell": 4}, "mean_difference": -2.42, "mean_absolute_difference_as_percent_of_the_mean_size": 302.1, "mean_absolute_difference_in_changes_between_members_as_percent_of_their_mean_size": 25.3}, "r²SCAN-D4 against ωB97M-V": {"on_each_member's_sign": {"agree": 2, "disagree": 2, "too_close_to_tell": 2}, "on_each_pair's_order": {"agree": 11, "disagree": 0, "too_close_to_tell": 4}, "mean_difference": -3.85, "mean_absolute_difference_as_percent_of_the_mean_size": 481.3, "mean_absolute_difference_in_changes_between_members_as_percent_of_their_mean_size": 40.3}, "ωB97M(2) against ωB97M-V": {"on_each_member's_sign": {"agree": 2, "disagree": 1, "too_close_to_tell": 3}, "on_each_pair's_order": {"agree": 11, "disagree": 0, "too_close_to_tell": 4}, "mean_difference": -2.13, "mean_absolute_difference_as_percent_of_the_mean_size": 266.7, "mean_absolute_difference_in_changes_between_members_as_percent_of_their_mean_size": 29.0}, "CCSD(T) against ωB97M-V": {"on_each_member's_sign": {"agree": 3, "disagree": 0, "too_close_to_tell": 2}, "on_each_pair's_order": {"agree": 7, "disagree": 0, "too_close_to_tell": 3}, "mean_difference": -1.36, "mean_absolute_difference_as_percent_of_the_mean_size": 161.9, "mean_absolute_difference_in_changes_between_members_as_percent_of_their_mean_size": 36.2}}}]}